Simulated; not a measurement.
{"formula": "Sr2LaWO6", "space_group": "P-1", "property": "band gap and magnetic moments under pressure", "method": {"name": "r²SCAN+U (U = 3 eV on W), from cells of slightly less and more volume with the shape and atoms relaxed, at 0 K", "program": "dft", "known_error": "In our tests of r²SCAN on nine mostly stiff crystals without moments, the gap's dE/d ln V was on average 1.0 eV from the measured one and its dE/dP 7 meV per GPa, though a soft crystal's error per GPa can be many times that, and those tests say nothing of a magnet's slopes."}, "notes": ["The slopes leave out spin–orbit coupling, which can change them.", "The remaining notes are on the crystal's structure and ground state.", "The gap in r²SCAN+U may be too narrow, but a U on Mo or W can also open a gap in a crystal that is really a metal.", "The magnetic orders were compared without spin–orbit coupling, which is strong on W, and can change which is lowest.", "r²SCAN+U can choose the wrong magnetic order, or give one to a crystal that really has none."], "caution": "The crystal's structure or ground state is in some doubt; see the notes after the results.", "values": {"gap_slope_with_pressure_meV_per_GPa": -25.8, "gap_slope_with_log_volume_eV": 3.33, "least_direct_gap_slope_with_log_volume_eV": 2.38, "log_moment_slope_with_log_volume": 0.23, "hydrostatic_bulk_modulus_GPa": 129}, "structure": {"cell": {"a": 5.881, "b": 6.056, "c": 8.432, "alpha": 90.45, "beta": 90.82, "gamma": 89.92}, "sites": [["Sr", "2i", 0.011, 0.5451, 0.7623], ["Sr", "2i", 0.4854, 0.055, 0.7606], ["La", "1a", 0, 0, 0], ["La", "1h", 0.5, 0.5, 0.5], ["W", "1b", 0, 0, 0.5], ["W", "1e", 0.5, 0.5, 0], ["O", "2i", 0.1, 0.0364, 0.2844], ["O", "2i", 0.169, 0.264, 0.5606], ["O", "2i", 0.2141, 0.3154, 0.9589], ["O", "2i", 0.265, 0.8239, 0.5506], ["O", "2i", 0.3231, 0.7795, 0.9481], ["O", "2i", 0.4016, 0.5396, 0.2362]], "relaxed_in": "r²SCAN+U (U = 3 eV on W)", "starting_structure": "a calculated one from the Alexandria database"}, "ground_state": {"method": "r²SCAN+U", "program": "dft", "energy_above_hull_meV_per_atom": 84, "band_gap_eV": 0.77, "band_gap_with_spin_orbit_eV": 0.64, "magnetic_order": "antiferromagnetic"}, "notes_on_the_results": {"notes": ["With 2% less and more volume (steps of 0.02 in ln V), and the shape and atoms relaxed, in the same magnetic order, the pressure changes by +2.70 and −2.47 GPa, which is a bulk modulus of 129 GPa. Each 1% of volume changes a by 0.34%, b by 0.28% and c by 0.38%, and the angles too.", "The r²SCAN+U gap changes by −64 meV when squeezed and by +69 meV when stretched, so dE/d ln V is 3.33 eV and dE/dP is −25.8 meV per GPa.", "The least direct gap changes by −46 meV when squeezed and by +49 meV when stretched, so its dE/d ln V is 2.38 eV and its dE/dP is −18.4 meV per GPa.", "The integral of the spin density's size, which is 0.10 μB per atom, changes by −0.45% when squeezed and by +0.46% when stretched, so d ln m/d ln V is 0.23.", "The remaining notes are on the crystal's structure and ground state.", "The lowest calculated mixture of competing phases rests on the fitted energy of W, with which that metal's compounds are usually off by 0.1 eV for each of its atoms, and seldom by over 0.3. Alloys and other metal-rich compounds of W are left out in r²SCAN+U, and one of them might lower the mixture.", "The ground state's band edges weren't searched for again with spin–orbit coupling, so its gap with that may be too wide."]}, "run_times": {"this_property": ["r²SCAN+U relaxation in a fixed cell, 11 runs (40 atoms, 72 k-points, spin-polarised): from 4.0 min (6 steps) to 12 min (8 steps) on 16 vCPUs (Intel Xeon), summing to 83 min.", "r²SCAN+U single point with band energies, 3 runs (40 atoms, 72 k-points, bands at 50 k-points, spin-polarised): 2.6 to 3.2 min each on 16 vCPUs (Intel Xeon), summing to 8.6 min.", "Together these used 24 vCPU-hours."]}}